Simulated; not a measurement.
{"formula": "Ni2IrCu2Zn2", "space_group": "C2/m", "property": "relaxed structure and formation energy", "method": {"name": "r²SCAN", "program": "dft", "known_error": "On alloys and other crystals with few anions or none in our tests, it missed measured formation enthalpies by 0.05 eV per atom and volumes by 1.5% on average. Its competing phases and elements may have used any of our builds. Put on one zero, their energies agreed within 0.13 meV per atom in nine of ten, but about one magnetic run in fifty ended in another state."}, "notes": ["A learned potential took the relaxation's first steps, and DFT finished it. No distortion of lower symmetry was looked for, except any that an order of spins or orbitals brings, so the crystal may be unstable against one.", "The values with spin–orbit coupling rest on a further run, with no atom moved. All the others leave it out.", "The hull is built from a list of measured and predicted phases of these elements, in the same method. Most of those were relaxed by a learned potential and then loosely by DFT, which in a few left the potential's cell as it was.", "In our tests the cohesive energies of 22 transition metals missed by 0.4 eV per atom on average, and a compound carries its elements' errors in proportion.", "The states at the Fermi level are averaged over about 0.1 eV.", "Our list of phases has no other structure of this formula, so none was compared."], "values": {"formation_energy_eV_per_atom": -0.082, "energy_above_hull_meV_per_atom": 67, "cohesive_energy_eV_per_atom": 3.96, "band_gap_eV": 0.0, "states_at_fermi_level_per_eV_per_atom": 0.51, "unenhanced_sommerfeld_coefficient_mJ_per_K2_per_mol_of_atoms": 1.2, "density_g_per_cm3": 11.15, "volume_Å3_per_atom": 12.07, "magnetic_order": "none", "formation_energy_with_spin_orbit_eV_per_atom": -0.087, "band_gap_with_spin_orbit_eV": 0.0, "states_at_fermi_level_with_spin_orbit_per_eV_per_atom": 0.49, "dimensions_of_bonding": 3, "is_polar": false, "nearest_neighbours_Å": {"Cu–Zn": 2.53, "Ni–Ir": 2.53}, "neighbours": {"Ni": "3 Ir (1 at 2.53 and 2 at 2.59 Å), 3 Cu (1 at 2.53 and 2 at 2.60 Å), 4 Zn (3 at 2.54 and 1 at 2.58 Å) and 2 Ni at 2.58 Å [cuboctahedron]", "Ir": "6 Ni (2 at 2.53 and 4 at 2.59 Å), 4 Zn at 2.58 Å and 2 Cu at 2.60 Å [cuboctahedron]", "Cu": "5 Zn (1 at 2.53, 2 at 2.59 and 2 at 2.62 Å), 3 Ni (1 at 2.53 and 2 at 2.60 Å), 3 Cu (2 at 2.54 and 1 at 2.56 Å) and 1 Ir at 2.60 Å [cuboctahedron]", "Zn": "5 Cu (1 at 2.53, 2 at 2.59 and 2 at 2.62 Å), 4 Ni (3 at 2.54 and 1 at 2.58 Å), 2 Ir at 2.58 Å and 1 Zn at 2.64 Å [cuboctahedron]"}, "shortest_distances_of_other_pairs_Å": {"Ir–Ir": 3.69}, "lowest_mixture_of_other_formulas": [{"formula": "NiZn", "space_group": "P4/mmm", "share_of_atoms": 0.286, "formation_energy_eV_per_atom": -0.254, "structure_is_from": "the Materials Project"}, {"formula": "NiIrZn2", "space_group": "P4/mmm", "share_of_atoms": 0.286, "formation_energy_eV_per_atom": -0.256, "structure_is_from": "Alexandria"}, {"formula": "Cu", "share_of_atoms": 0.286}, {"formula": "NiIr", "space_group": "I4_1/amd", "share_of_atoms": 0.143, "formation_energy_eV_per_atom": -0.021, "structure_is_from": "Alexandria"}], "energy_above_that_mixture_meV_per_atom": 67}, "structure": {"cell": {"a": 8.036, "b": 3.69, "c": 5.758, "beta": 98.16}, "sites": [["Ni", "4i", 0.2832, 0, 0.8563], ["Ir", "2a", 0, 0, 0], ["Cu", "4i", 0.1453, 0, 0.433], ["Zn", "4i", 0.425, 0, 0.2803]], "relaxed_in": "r²SCAN", "before_relaxation": {"source": "a calculated one from the Alexandria database", "space_group": "C2/m", "cell": {"a": 8.131, "b": 3.731, "c": 5.861, "beta": 98.44}, "sites": [["Ni", "4i", 0.2829, 0, 0.8569], ["Ir", "2a", 0, 0, 0], ["Cu", "4i", 0.1453, 0, 0.4319], ["Zn", "4i", 0.4255, 0, 0.2795]]}}, "notes_on_the_results": {"notes": ["The formation energy is relative to ferromagnetic fcc Ni, fcc Ir, fcc Cu and hcp Zn.", "No lower state came from starting with parallel or opposed spins."]}, "run_times": {"relaxation_and_ground_state": ["The learned potential PET-OMat, first guess at the structure, which DFT may not use (7 atoms): 7 s on 4 vCPUs (AMD EPYC).", "r²SCAN single point, 9 runs (7 atoms): from 11 s (450 k-points, light settings) to 33 s (400 k-points, spin-polarised, light settings) on 4 vCPUs (Intel Xeon), summing to 3.1 min.", "r²SCAN single point, 5 runs: from 7 s (7 atoms, 1,080 k-points) to 37 s (14 atoms, 216 k-points, spin-polarised, light settings) on 16 vCPUs (Intel Xeon), summing to 91 s.", "r²SCAN relaxation (7 atoms, 480 k-points, 6 steps): 15 s on 16 vCPUs (Intel Xeon).", "r²SCAN single point with band energies (7 atoms, 576 k-points, bands at 710 k-points): 14 s on 16 vCPUs (Intel Xeon).", "r²SCAN single point with density of states (7 atoms, 240 k-points, 1,920-point k-mesh for the density of states): 13 s on 16 vCPUs (Intel Xeon).", "r²SCAN+SOC single point with density of states (7 atoms, 240 k-points, 1,920-point k-mesh for the density of states): 41 s on 16 vCPUs (Intel Xeon).", "Together these used 59 vCPU-minutes."]}}